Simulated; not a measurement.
{"formula": "HfTiIr6", "space_group": "P4/mmm", "property": "Bader charges", "method": {"name": "r²SCAN, with Bader's analysis of the density", "program": "our DFT code", "known_error": "In our tests on over 100 crystals, our DFT code's and VASP's mean charges of an element differed by 0.01 e in the median, and by about 0.3 e at most, in perchlorates, where our DFT code's match a calculation with all the electrons."}, "notes": ["A Bader charge is not an oxidation state: in a salt it's usually smaller, and in an alloy it also counts how the atoms share the space.", "Our own script averages the atoms' charges, and gives any maximum of the density on a bond between two like atoms of a non-metal or metalloid to those atoms.", "Electrons between the atoms, as in an electride, count as an atom's unless the density has a maximum there.", "The values leave out spin–orbit coupling."], "structure": {"cell": {"a": 5.521, "c": 3.886}, "sites": [["Hf", "1a", 0, 0, 0], ["Ti", "1c", 0.5, 0.5, 0], ["Ir", "2f", 0, 0.5, 0], ["Ir", "4k", 0.2563, 0.2563, 0.5]], "relaxed_in": "r²SCAN", "starting_structure": "a calculated one from the Alexandria database"}, "values": {"mean_charges_e": {"Hf": 1.89, "Ti": 1.64, "Ir": -0.59}, "mean_basin_volumes_Å3": {"Hf": 10.8, "Ti": 8.4, "Ir": 16.6}}, "ground_state": {"method": "r²SCAN", "program": "our DFT code", "energy_above_hull_meV_per_atom": 8, "magnetic_order": "none"}, "run_times": {"this_property": ["Our DFT code, r²SCAN single point with Bader charges (8 atoms, 784 k-points): 41 s on 4 vCPUs (Intel Xeon)."]}}